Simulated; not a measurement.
{"formula": "Sc3Hf4N8", "space_group": "C2/m", "property": "electric field gradients and quadrupole couplings", "method": {"name": "r²SCAN", "program": "dft", "known_error": "In our tests on 74 crystals, 83 quadrupole couplings of various elements lay typically 10% from the measured ones, and within 25% four times in five, though small ones can be far off."}, "notes": ["The gradients are for atoms at rest. Vzz is the tensor's principal value of largest size. A coupling is the size of eQVzz/h, for the isotope's tabulated quadrupole moment Q (Stone, IAEA, INDC(NDS)-0833, 2021). A site's number counts its element's sites in the structure's order.", "Spin–orbit coupling is left out, which can move the gradients at and beside Hf. In our tests it moved some heavy elements' by next to nothing, and Bi's in Bi₂Se₃ by over half."], "caution": "Some of these results are doubtful; see the notes after them.", "structure": {"cell": {"a": 8.934, "b": 8.999, "c": 6.357, "beta": 134.62}, "sites": [["Sc", "2a", 0, 0, 0], ["Sc", "4e", 0.25, 0.25, 0], ["Hf", "2b", 0, 0.5, 0], ["Hf", "2d", 0, 0.5, 0.5], ["Hf", "4f", 0.25, 0.25, 0.5], ["N", "4g", 0, 0.2516, 0], ["N", "4h", 0, 0.26, 0.5], ["N", "4i", 0.2604, 0, 0.5052], ["N", "4i", 0.2661, 0, 0.0247]], "relaxed_in": "r²SCAN", "starting_structure": "a calculated one from the Alexandria database"}, "values": {"sites": {"Sc1": {"Vzz_1e21_V_per_m2": -1.26, "asymmetry": 0.15, "Vzz_axis": "towards a neighbouring N", "isotope": "45Sc", "quadrupole_coupling_size_MHz": 6.7, "highest_NQR_line_MHz": 1.43}, "Sc2": {"Vzz_1e21_V_per_m2": -0.85, "asymmetry": 0.14, "Vzz_axis": "at 85° to its shortest bond (to N)", "isotope": "45Sc", "quadrupole_coupling_size_MHz": 4.52, "highest_NQR_line_MHz": 0.966}, "Hf1": {"Vzz_1e21_V_per_m2": -12.5, "asymmetry": 0.31, "isotope": "177Hf", "quadrupole_coupling_size_MHz": 1015, "highest_NQR_line_MHz": 215}, "Hf2": {"Vzz_1e21_V_per_m2": -4.62, "asymmetry": 0.7, "isotope": "177Hf", "quadrupole_coupling_size_MHz": 377, "highest_NQR_line_MHz": 76.5}, "Hf3": {"Vzz_1e21_V_per_m2": -8.88, "asymmetry": 0.9, "isotope": "177Hf", "quadrupole_coupling_size_MHz": 723, "highest_NQR_line_MHz": 142}, "N1": {"Vzz_1e21_V_per_m2": -0.54, "asymmetry": 1.0, "isotope": "14N", "quadrupole_coupling_size_MHz": 0.266, "highest_NQR_line_MHz": 0.266}, "N2": {"Vzz_1e21_V_per_m2": -1.63, "asymmetry": 0.22, "isotope": "14N", "quadrupole_coupling_size_MHz": 0.807, "highest_NQR_line_MHz": 0.649}, "N3": {"Vzz_1e21_V_per_m2": -1.9, "asymmetry": 0.0, "isotope": "14N", "quadrupole_coupling_size_MHz": 0.941, "highest_NQR_line_MHz": 0.706}, "N4": {"Vzz_1e21_V_per_m2": -1.56, "asymmetry": 0.25, "isotope": "14N", "quadrupole_coupling_size_MHz": 0.77, "highest_NQR_line_MHz": 0.626}}}, "ground_state": {"method": "r²SCAN", "program": "dft", "energy_above_hull_meV_per_atom": 79, "magnetic_order": "none"}, "notes_on_the_results": {"notes": ["At Hf1, Hf2, Hf3, N1, N2, N3 and N4, a coarser mesh of k-points may change the gradient by up to a quarter, or by 0.04 × 10²¹ V/m² where it is small.", "Where the asymmetry is near 1, Vzz's sign and axis say little."]}, "run_times": {"this_property": ["r²SCAN single point with electric field gradients, 2 runs (15 atoms): 24 s (10×10×10 k-mesh) and 28 s (8×8×8 k-mesh) on 16 vCPUs (AMD EPYC)."]}}